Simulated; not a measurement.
{"formula": "Fr3Ag2Br7", "space_group": "I4/mmm", "property": "band gap", "method": {"name": "HSE06, without phonons or spin–orbit coupling, but for the values that name the coupling", "program": "dft", "known_error": "In our tests HSE06 closed several narrow gaps, of up to 0.3 eV, and an optical one of 0.75 eV. A zero can also be false where the real crystal has a lower symmetry."}, "notes": ["The calculation keeps the crystal's symmetry, so it could miss a gap that needs orbitals or charges to order, or atoms to pair.", "The remaining notes are on the crystal's structure and ground state.", "Nearly all the compounds of Fr from which the hull is built are copies of like elements' compounds, so a missing competing phase is likelier than usual."], "caution": "The crystal's structure or ground state is in some doubt; see the notes after the results.", "values": {"band_gap_eV": 0.0, "band_gap_with_spin_orbit_eV": 0.0}, "structure": {"cell": {"a": 5.426, "c": 28.367}, "sites": [["Fr", "2a", 0, 0, 0], ["Fr", "4e", 0, 0, 0.1814], ["Ag", "4e", 0, 0, 0.4055], ["Br", "2b", 0, 0, 0.5], ["Br", "4e", 0, 0, 0.3105], ["Br", "8g", 0, 0.5, 0.0917]], "relaxed_in": "r²SCAN+rVV10", "starting_structure": "a guess, made by putting other elements into another crystal's structure, with its cell estimated from like compounds, by learned potentials and a fit to DFT's volumes"}, "ground_state": {"method": "r²SCAN+rVV10", "program": "dft", "energy_above_hull_meV_per_atom": 9, "band_gap_eV": 0.0, "band_gap_with_spin_orbit_eV": 0.0, "magnetic_order": "none"}, "notes_on_the_results": {"notes": ["When HSE06 is made self-consistent with spin–orbit coupling, there is still no gap.", "The remaining notes are on the crystal's structure and ground state.", "By the formula's charges, there are holes on its Ag or its anions, which r²SCAN+rVV10 may spread too far. So the real crystal may have moments or a gap, as most other salts with such holes do in our calculations."]}, "run_times": {"this_property": ["HSE06 single point with band energies (12 atoms, 49 k-points, bands at 3 k-points): 43 s on 32 vCPUs (Intel Xeon).", "HSE06 single point (12 atoms, 49 k-points): 36 s on 16 vCPUs (Intel Xeon).", "r²SCAN+SOC single point with band energies (12 atoms, 72 k-points, with a search for the band edges over many further k-points): 7.1 min on 16 vCPUs (Intel Xeon).", "HSE06+SOC single point with band energies (12 atoms, 49 k-points, bands at 3 k-points): 5.7 h on 16 vCPUs (Intel Xeon).", "r²SCAN single point, 2 runs (12 atoms): 19 s (25 k-points) and 57 s (243 k-points) on 4 vCPUs (Intel Xeon).", "r²SCAN single point with band energies (12 atoms, 100 k-points, bands at 65 k-points): 24 s on 16 vCPUs (Intel Xeon).", "Together these used 94 vCPU-hours."]}}